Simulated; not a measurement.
{"formula": "NbSbO4", "space_group": "Pna2_1", "property": "the electronic and static permittivities, Born charges and optical vibrations at Γ", "method": {"name": "the dielectric response, starting from the crystal as relaxed in HSE06+D3", "program": "our DFT code", "run_in": "HSE06+D3", "as_run": ["Our DFT code calculated the response to a field and the vibrations at Γ by perturbation theory in HSE06+D3, for the relaxed crystal. The force constants come from a coarser k-mesh than usual, and are corrected by the change that r²SCAN shows between the two."], "by_quantity": ["birefringence: HSE06+D3, of the electrons alone, at long wavelengths; in size", "refractive index: HSE06+D3, of the electrons alone, at long wavelengths"], "in_general": "Perturbation theory gives the electronic permittivity and, except in most magnets, the Born charges. Where it can't take the ground state's functional, another stands in. Harmonic vibrations give the ions' part. Against measurements, r²SCAN's electronic permittivity was typically 5% off (HSE06's 2%), at worst 31% high or 66% low, and the top frequency 3%. Across 120 crystals, r²SCAN's static permittivity was typically 4% off below 20, and 21% above. Our DFT code gives the electrons' response and force constants. A repeat uses VASP. Our own scripts take slopes where runs give only forces or Berry phases, impose symmetry and sum rules, find the modes, and apply Gonze and Lee's formulas.", "caveats": ["Those differ slightly, which adds to the error of any difference between the runs, and can by itself fail a check."]}, "notes": ["Our DFT code calculated the response to a field and the vibrations at Γ by perturbation theory in HSE06+D3, for the relaxed crystal. The force constants come from a coarser k-mesh than usual, and are corrected by the change that r²SCAN shows between the two."], "structure": {"cell": {"a": 5.5, "b": 4.861, "c": 11.751}, "sites": [["Nb", "4a", 0.1054, 0.0137, 0], ["Sb", "4a", 0.0413, 0.4579, 0.2527], ["O", "4a", 0.0758, 0.6982, 0.4348], ["O", "4a", 0.1434, 0.2145, 0.5394], ["O", "4a", 0.1448, 0.834, 0.8361], ["O", "4a", 0.1768, 0.1676, 0.1462]], "relaxed_in": "HSE06+D3", "starting_structure": "a measured one from the Crystallography Open Database"}, "values": {"electronic_permittivity": 5.32, "static_permittivity": 62.8, "refractive_index": 2.306, "birefringence": 0.049, "lowest_optical_vibration_at_Γ_in_cm⁻¹": 50, "highest_vibration_at_Γ_without_the_longitudinal_shift_in_cm⁻¹": 935, "highest_vibration_at_Γ_with_the_longitudinal_shift_in_cm⁻¹": 944}, "notes_on_the_results": {"notes": ["Electronic permittivity ε∞, with the ions held: 5.36 along a, 5.19 along b and 5.41 along c, with a mean of 5.32. Well below the gap and above the vibrations, the mean gives a refractive index of 2.306, and the birefringence is 0.049.", "Born charges in e, as means over directions: Nb +7.47 (principal values +6.69, +7.57 and +8.16), Sb +4.36 (principal values +3.39, +4.20 and +5.49), O1 −3.16 (principal values −5.55, −2.75 and −1.17), O2 −3.02 (principal values −6.17, −1.55 and −1.34), O3 −2.63 (principal values −3.74, −3.10 and −1.06), O4 −3.02 (principal values −5.35, −2.65 and −1.07). For a shift and a field along c they are +7.00, +5.00, −2.94, −1.57, −3.10 and −4.39.", "Static permittivity, with the ions free and the cell held: 27.4 along a, 39.5 along b and 121 along c, with a mean of 62.8. Of the 57.5 that the ions add to the mean, 18.9 comes from the vibration at 50 cm⁻¹ (kinetic energy 63% Sb, 20% O and 17% Nb) and 13.5 from that at 102 cm⁻¹ (52% O, 32% Sb and 16% Nb). The polar vibrations' mean frequency, weighted by what each adds and taken over inverse squares, is 76 cm⁻¹.", "Optical vibrations at Γ, without the longitudinal shift, run from 50 to 935 cm⁻¹, and number 69. The lowest one's kinetic energy is 63% Sb, 20% O and 17% Nb, and the highest one's 98% O. With the field that a long polar wave brings, the highest frequency in any direction is 944 cm⁻¹."]}, "run_times": {"this_calculation": ["Our DFT code, HSE06+D3 DFPT Γ-point phonons with their ground state (24 atoms, 18 k-points): 13 min on 16 vCPUs (AMD EPYC).", "Our DFT code, r²SCAN DFPT Γ-point phonons with their ground state, 2 runs (24 atoms): 76 s (18 k-points) and 1.8 min (36 k-points) on 16 vCPUs (AMD EPYC).", "Our DFT code, HSE06 single point (24 atoms, 8 k-points): 15 s on 16 vCPUs (AMD EPYC).", "Our DFT code, HSE06 DFPT permittivity and Born charges with their ground state (24 atoms, 8 k-points): 16 min on 16 vCPUs (AMD EPYC).", "Our DFT code, HSE06 DFPT permittivity and Born charges with their ground state (24 atoms, 36 k-points): 7.8 min on 32 vCPUs (AMD EPYC).", "Our DFT code, r²SCAN DFPT permittivity and Born charges with their ground state (24 atoms, 8 k-points): 2.1 min on 4 vCPUs (AMD EPYC).", "Our DFT code, r²SCAN DFPT permittivity and Born charges with their ground state (24 atoms, 36 k-points, further k-points of its own for the field's response): 39 s on 16 vCPUs (Intel Xeon).", "Together these used 13 vCPU-hours."]}}